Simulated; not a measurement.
{"formula": "Sc3Cu3Sb4", "space_group": "I-43d", "property": "Mössbauer parameters", "of": {"nucleus": "121Sb"}, "method": {"name": "r²SCAN", "program": "dft", "known_error": "In our tests its isomer shifts missed 16 measured ones by 0.5 mm/s on average, and its quadrupole couplings missed 83 measured ones of various elements, three of them Sb's, by 10% in the median."}, "notes": ["The parameters are for atoms at rest. Velocities are for the γ ray of 37.13 keV. The coupling is eQVzz, for the ground level's tabulated quadrupole moment Q of −543 mb (Stone, IAEA, INDC(NDS)-0833, 2021).", "The isomer shift is against InSb, from the density at the nucleus by a straight line that is fitted to the measured shifts of 16 sites. In our tests that line put InSb itself at +0.47 mm/s, and not at zero. How well it ranks similar crystals hasn't been tested.", "Spin–orbit coupling is left out, which can move the gradients at and beside Sb. In our tests it moved some heavy elements' by next to nothing, and Bi's in Bi₂Se₃ by over half."], "caution": "The crystal's structure or ground state is in some doubt; see the notes after the results.", "values": {"sites": {"Sb": {"isomer_shift_mm_per_s": 1.05, "quadrupole_coupling_mm_per_s": 5.73, "Vzz_1e21_V_per_m2": -13.1, "asymmetry": 0, "Vzz_axis": "along ⟨111⟩"}}}, "structure": {"cell": {"a": 9.282}, "sites": [["Sc", "12a", 0.375, 0, 0.25], ["Cu", "12b", 0.875, 0, 0.25], ["Sb", "16c", 0.0791, 0.0791, 0.0791]], "relaxed_in": "r²SCAN", "starting_structure": "a calculated one from the Alexandria database"}, "ground_state": {"method": "r²SCAN", "program": "dft", "energy_above_hull_meV_per_atom": 50, "magnetic_order": "none"}, "notes_on_the_results": {"notes": ["By Löwdin's projections, Sb's valence shell holds 1.66 s and 3.98 p electrons, of which the p orbital along the axis of Vzz holds 1.41 electrons, and the two across it 1.29 each on average. These counts move charge from anions to cations, so they compare only between sites with like neighbours, and to about 0.03 electron. In our tests an imbalance of under 0.2 electron followed the gradient poorly. In a few test crystals an s electron was worth about −19 mm/s of shift, and a p electron +1.", "The remaining notes are on the crystal's structure and ground state.", "The ground state's band edges weren't searched for again with spin–orbit coupling, so its gap with that may be too wide.", "In r²SCAN, a gap as narrow as this crystal's is often half the real one, or less."]}, "run_times": {"this_property": ["r²SCAN single point with electric field gradients (20 atoms, 5×5×5 k-mesh): 23 s on 4 vCPUs (AMD EPYC).", "r²SCAN single point (20 atoms, 5×5×5 k-mesh): 34 s on 4 vCPUs (AMD EPYC).", "Together these used 3.8 vCPU-minutes."]}}